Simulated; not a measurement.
{"formula": "Mg5Hf3", "space_group": "P4/mmm", "property": "optical response and colour of a metal", "method": {"name": "r²SCAN", "program": "dft", "known_error": "In our tests on 21 metals, its reflectance near 633 nm missed the measured one by 4 percentage points in the median, but by 19 to 28 in copper, TiN and AuAl₂, and in an earlier test by 38 in VN."}, "notes": ["The spectrum is that of independent particles, without local fields or spin–orbit coupling. The free electrons' damping isn't calculated, but taken as 0.1 eV. The transitions between bands are smeared by 0.1 eV, and their lifetimes, which would smooth peaks and dips, are left out.", "A reflectance is a flat surface's at normal incidence, and the colour is that of its mirror reflection in daylight. They and ε are means over polarisations. The film is free-standing and has that mean ε, and the sunlight is AM1.5G. The sphere is far smaller than the wavelength, and a value for a range is a mean over photon energy.", "The lowest plasmon is taken as the first energy at which ε₁ rises through zero with an ε₂ under 2, or under 5 if that zero is sharp. The strongest peak of energy loss can lie far higher. Over 8 eV ε₁ often grazes zero, so the plasmon can be many eV wide, and another zero could have counted. Its energy hasn't been tested against measurement."], "structure": {"cell": {"a": 3.108, "c": 18.547}, "sites": [["Mg", "1a", 0, 0, 0], ["Mg", "2g", 0, 0, 0.2518], ["Mg", "2h", 0.5, 0.5, 0.1252], ["Hf", "1b", 0, 0, 0.5], ["Hf", "2h", 0.5, 0.5, 0.3809]], "relaxed_in": "r²SCAN", "starting_structure": "a calculated one from the Alexandria database"}, "values": {"unscreened_plasma_energy_of_free_electrons_eV": 4.02, "least_unscreened_plasma_energy_over_polarisations_eV": 3.2, "polarisation_of_plasmon_and_onset": "across c", "lowest_plasmon_eV": 13.38, "interband_onset_eV": null, "reflectance_percent": {"450 nm": 75, "550 nm": 77, "633 nm": 79, "650 nm": 80}, "permittivity_at_633_nm": {"ε1": -24, "ε2": 19}, "interband_ε2": {"0.5 eV": 62, "0.75 eV": 54, "1 eV": 66, "1.25 eV": 78, "1.5 eV": 57, "2 eV": 19, "3 eV": 6.8, "5 eV": 3.4}, "plasmonic_quality_−ε1/ε2_at_633_nm": 1.2, "colour_CIELAB": {"L*": 90, "a*": 0, "b*": 2, "C*": 2}, "sunlight_absorbed_by_an_opaque_piece_percent": 25, "daylight_through_a_10_nm_film_percent": 20, "width_of_hyperbolic_range_eV": 0.0, "absorption_of_a_small_sphere_in_water_um2_per_um3": {"400 to 700 nm": 13, "700 to 1350 nm": 2.0}, "mean_interband_ε2_from_800_to_2500_nm": 64}, "ground_state": {"method": "r²SCAN", "program": "dft", "energy_above_hull_meV_per_atom": 28, "magnetic_order": "none"}, "notes_on_the_results": {"notes": ["The free electrons' plasma energy is 4.02 eV (4.4 across c and 3.2 along c). The plasmon is given for light polarised across c, where the crystal conducts best. That polarisation's ε₁ first rises through zero at 0.72 eV, but with an ε₂ of 55 that is too damped to count as a plasmon. The lowest zero that is sharp, or has little loss, is the plasmon at 13.38 eV.", "Up to 8 eV, the mean ε₂ of the transitions between bands has local peaks of 77 at 1.2 eV and 3.0 at 6.1 eV. For light polarised across c, the ε₂ of the transitions between bands is already over 1 at 0.3 eV, the lowest energy that is looked at, so no onset is given. A clear window, in which it stays under 1 just above the plasmon, is looked for only where the plasmon lies under 5 eV.", "At 633 nm, depending on the polarisation, it reflects 80% across c and 77% along c, a contrast of 2 points by the unrounded values.", "The absorption of a small sphere of it in water has no strong, clear peak between 0.5 and 5 eV, but rises to 154 μm² per μm³ by 5 eV. The sphere's plasmon needs ε₁ near −3.5 and a small ε₂.", "From 0.51 eV to 0.72 eV, ε₁ is negative for one polarisation and positive for another. But to count as hyperbolic it has to be larger in size than ε₂ in both, and no such range is 0.05 eV wide. Within that stretch it comes nearest at 0.64 eV, where ε is −12 + 54i across c and 15 + 66i along c."]}, "run_times": {"this_property": ["r²SCAN single point with independent-particle optics (8 atoms, 392 k-points, 131 bands, k·p interpolation between the k-points): 1.9 min on 4 vCPUs (AMD EPYC)."]}}